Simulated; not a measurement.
{"formula": "Cu2AgAu6", "space_group": "C2/m", "property": "Bader charges", "method": {"name": "r²SCAN, with Bader's analysis of the density", "program": "our DFT code", "known_error": "In our tests on over 100 crystals, our DFT code's and VASP's mean charges of an element differed by 0.01 e in the median, and by about 0.3 e at most, in perchlorates, where our DFT code's match a calculation with all the electrons."}, "notes": ["Sites are numbered by element in the order of the structure's list, and are given only where an element's atoms differ by 0.05 e or more.", "A Bader charge is not an oxidation state: in a salt it's usually smaller, and in an alloy it also counts how the atoms share the space.", "Our own script averages the atoms' charges, and gives any maximum of the density on a bond between two like atoms of a non-metal or metalloid to those atoms.", "Electrons between the atoms, as in an electride, count as an atom's unless the density has a maximum there.", "The values leave out spin–orbit coupling."], "structure": {"cell": {"a": 9.016, "b": 3.976, "c": 8.61, "beta": 108.18}, "sites": [["Cu", "4i", 0.328, 0, 0.7739], ["Ag", "2a", 0, 0, 0], ["Au", "4i", 0.002, 0, 0.3252], ["Au", "4i", 0.3323, 0, 0.1088], ["Au", "4i", 0.3309, 0, 0.4415]], "relaxed_in": "r²SCAN", "starting_structure": "a calculated one from the Alexandria database"}, "values": {"mean_charges_e": {"Cu": 0.4, "Ag": 0.2, "Au": -0.17}, "charges_of_unlike_sites_e": {"Au1": -0.15, "Au2": -0.23, "Au3": -0.12}, "mean_basin_volumes_Å3": {"Cu": 11.7, "Ag": 15.3, "Au": 18.0}}, "ground_state": {"method": "r²SCAN", "program": "our DFT code", "energy_above_hull_meV_per_atom": 38, "magnetic_order": "none"}, "run_times": {"this_property": ["Our DFT code, r²SCAN single point with Bader charges (9 atoms, 576 k-points): 15 s on 16 vCPUs (AMD EPYC)."]}}